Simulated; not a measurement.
{"formula": "Sc2Mo3O12", "space_group": "Pbcn", "property": "vacancy", "of": {"defect": "Mo vacancy", "site": ["Mo", "4c", 0, 0.9753, 0.25], "charge": 0}, "method": {"name": "r²SCAN supercell, relaxed in a fixed cell", "program": "dft", "known_error": "In 25 pure metals the vacancy's energy was 0.3 eV from the measured one on average and up to 1.1 eV off, and five vacancies other than O's in compounds with a gap were 0.2 to 1.1 eV too low; no alloy or metallic compound was checked, and of magnetic compounds only two oxides, whose O vacancies were 0.3 and 0.9 eV too high."}, "notes": ["It is in a supercell of 136 atoms that repeats every 13.6 Å.", "In the compound the chemical potential of Mo is at most its element's, and wherever it is lower, the vacancy costs less by as much.", "Only the neutral defect was calculated, though in a crystal with a gap a charged one may cost less.", "An element's sites are numbered in the order in which the structure lists them.", "The remaining notes are on the crystal's structure and ground state.", "In a wide-gap oxide of Ti, V, Nb, Ta, Mo or W, the gap in r²SCAN is typically 0 to 15% below the measured edge of absorption, by our tests."], "values": {"formation_energy_with_its_atom_put_in_its_element_eV": 12.18, "the_same_with_no_atom_moved_eV": 18.42, "element_as": "bcc Mo (space group Im-3m)", "change_of_net_moment_muB": 2.0}, "structure": {"cell": {"a": 13.296, "b": 9.591, "c": 9.686}, "sites": [["Sc", "8d", 0.119, 0.2492, 0.0349], ["Mo", "4c", 0, 0.9753, 0.25], ["Mo", "8d", 0.1447, 0.3968, 0.3804], ["O", "8d", 0.0275, 0.3231, 0.4225], ["O", "8d", 0.0592, 0.13, 0.8749], ["O", "8d", 0.0909, 0.0824, 0.1706], ["O", "8d", 0.1402, 0.4216, 0.9074], ["O", "8d", 0.1709, 0.3638, 0.2049], ["O", "8d", 0.2386, 0.3226, 0.4859]], "relaxed_in": "r²SCAN", "starting_structure": "a calculated one from the Materials Project"}, "ground_state": {"method": "r²SCAN", "program": "dft", "energy_above_hull_meV_per_atom": 0, "magnetic_order": "none"}, "notes_on_the_results": {"notes": ["Of the sites that DFT relaxed, the cheapest is Mo1.", "Relaxing moves the nearest atoms: 4 O by 0.18 Å inwards on average. That counts only the distance from the site, and the whole move is up to 1.10 Å. The distances that shorten by 0.4 Å or more, to under 3.6 Å, are 1 O–O from 2.89 to 1.21 Å, 1 O–O from 2.86 to 1.39 Å, 2 O–Sc from 4.30 to 3.14 Å, 2 O–O from 3.78 to 3.35 Å and 2 O–O from 4.78 to 3.51 Å.", "The crystal's gap in r²SCAN is 4.05 eV, and the vacancy leaves 1.0 electrons in it, about 0.3 eV above the valence band, and 4.0 electrons in it, about 2.3 eV above the valence band, and 2.0 empty states in it, about 3.5 eV above the valence band. Further filled levels lie up to about 0.2 eV above the valence band.", "A learned potential (PET-OMat) gave DFT its first guesses. It also pushed the atoms around this vacancy to look for other minima, and the lowest that it reached in that way led DFT to a higher form. 12 further starting structures for DFT had a new bond or two between the vacancy's anions. One of those gave the lowest form. Also relaxed: Mo1 from a starting structure with bonded anions, 0.02 eV higher (its largest move is O's 1.09 Å, its shortest new contact is O–O at 1.21 Å and its highest filled level lies about 2.4 eV above the valence band); Mo2 from a starting structure with bonded anions, 0.49 eV higher (its largest move is O's 2.99 Å, its shortest new contact is O–O at 1.31 Å and its highest filled level lies about 2.5 eV above the valence band); Mo1 from a starting structure with bonded anions, 0.49 eV higher (its largest move is O's 2.77 Å, its shortest new contact is O–O at 1.31 Å and its highest filled level lies about 2.4 eV above the valence band); Mo2 from the undistorted crystal, 0.51 eV higher; Mo1 from its first guess, 0.57 eV higher; Mo2 from its first guess, 0.61 eV higher; Mo2 from a starting structure with bonded anions, 0.64 eV higher; Mo1 from the undistorted crystal, 0.65 eV higher; Mo2 from a pushed guess, 0.69 eV higher; Mo1 from a pushed guess, 0.70 eV higher; Mo2 from a starting structure with bonded anions, 0.95 eV higher."]}, "run_times": {"this_property": ["The learned potential PET-OMat, relaxations of a supercell with a vacancy (135 atoms, 2 defect positions): 10 min on 16 vCPUs (AMD EPYC).", "r²SCAN relaxation in a fixed cell, 22 runs (4 k-points): from 80 s (136 atoms, 7 steps) to 15 min (135 atoms, spin-polarised, 21 steps) on 16 vCPUs, summing to 1.9 h.", "r²SCAN single point, 42 runs (135 atoms): from 61 s (4 k-points) to 5.4 min (4 k-points, spin-polarised) on 16 vCPUs (AMD EPYC), summing to 75 min.", "r²SCAN single point, 2 runs (68 atoms): 30 s (8 k-points) and 5.8 min (18 k-points) on 4 vCPUs.", "Together these used 54 vCPU-hours.", "Its runs, timed or not, include those on the perfect crystal, but not any shared ones behind its element's energy."]}}